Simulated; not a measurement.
{"formula": "Rb4CdV5O15Cl", "space_group": "P4", "property": "surface energy and band edges", "of": {"face": "(1 0 0)", "terminations": ["Rb, with O at 0.14 Å and Rb at 1.47 Å beneath it as cut", "O, with VO at 1.55 Å beneath it as cut"]}, "method": {"name": "r²SCAN on a slab", "program": "dft"}, "notes": ["The cut isn't flat, but goes round some atoms.", "The cut breaks 19.6 Rb–O (2.89 to 3.76 Å), 2.0 Cd–O (2.23 Å) and 2.0 V–O (1.87 Å) bonds per nm², for the two new faces together.", "The slab's two sides differ, so its energy and stress are their means, and any pair of numbers is in the order of the terminations.", "The slab is bare and stoichiometric. A learned potential (PET-OMat) chose its cut.", "The remaining notes are on the crystal's structure and ground state.", "In our tests on thirteen oxides of pentavalent V, the gap in r²SCAN was from 13% narrower than the measured one to 30% wider, and more often wider."], "caution": "Some of these results are doubtful; see the notes after them.", "structure": {"cell": {"a": 9.14, "c": 5.579}, "sites": [["Rb", "4d", 0.164, 0.325, 0], ["Cd", "1a", 0, 0, 0.5659], ["V", "1b", 0.5, 0.5, 0.5464], ["V", "4d", 0.1426, 0.6175, 0.5212], ["O", "1b", 0.5, 0.5, 0.2626], ["O", "2c", 0, 0.5, 0.6338], ["O", "4d", 0.1135, 0.7865, 0.624], ["O", "4d", 0.1415, 0.6155, 0.2285], ["O", "4d", 0.3097, 0.5529, 0.6354], ["Cl", "1a", 0, 0, 0.1016]], "relaxed_in": "r²SCAN", "starting_structure": "a measured one from the Crystallography Open Database", "slab": {"atoms": 78, "thickness_A": 27.4, "surface_cell": {"a": 5.58, "b": 9.14, "gamma": 90.0}}}, "values": {"mean_surface_energy_J_per_m2": null, "ionisation_energy_eV": null, "electron_affinity_eV": null}, "ground_state": {"method": "r²SCAN", "program": "dft", "energy_above_hull_meV_per_atom": 0, "magnetic_order": "none"}, "notes_on_the_results": {"notes": ["Those differ slightly, which adds to the error of any difference between the runs, and can by itself fail a check.", "As cut, the slab has an electric field inside, from a polar cut or from charge that passes between its sides, and it wasn't relaxed. Another termination of this face needn't have one. Such a field tilts a slab's levels, and makes its energy depend on its thickness. So its figures are unreliable, and none is given as a value."], "on_the_method": {"known_error": "None applies, since it gives no value."}}, "run_times": {"this_property": ["The learned potential PET-OMat, first guess at the structure, which DFT may not use (26 atoms): 13 s on 4 vCPUs (AMD EPYC).", "The learned potential PET-OMat, screening and relaxations of candidate slabs, 6 runs (at most 128 atoms): from 2.4 min (1 face) to 13 min (12 faces) on 16 vCPUs, summing to 33 min.", "r²SCAN single point, 2 runs (78 atoms, cell with vacuum): 10 min (9 k-points) and 37 min (36 k-points) on 16 vCPUs (Intel Xeon).", "r²SCAN single point, 6 runs (26 atoms): from 37 s (45 k-points) to 82 s (42 k-points) on 4 vCPUs (Intel Xeon), summing to 5.9 min.", "r²SCAN single point, 22 runs: from 47 s (78 atoms, 12 k-points, cell with vacuum) to 40 min (156 atoms, 24 k-points, cell with vacuum) on 16 vCPUs, summing to 3.4 h.", "r²SCAN single point with band energies, 2 runs (26 atoms, bands at 1 k-point): 22 s (16 k-points) and 36 s (36 k-points) on 4 vCPUs (Intel Xeon).", "HSE06 single point with band energies (26 atoms, 36 k-points, bands at 4 k-points): 89 s on 16 vCPUs (Intel Xeon).", "Together these used 76 vCPU-hours.", "These runs were for 9 cuts of its faces together."]}}